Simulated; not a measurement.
{"material": "amorphous Ga₀.₆Hf₀.₄O₁.₇ on GaN", "family": "amorphous insulators on GaN and silicon carbide", "design": {"channel": "GaN", "host": "Ga", "guest": "Hf", "share": 0.4, "nitrogen": 0}, "what": "band alignment of amorphous Ga₀.₆Hf₀.₄O₁.₇ on GaN(0001)", "method": "The line-up is the mean of 10 stacks in r²SCAN, and the insulator's edges are the median of 6 vibrating cells in dielectric-dependent PBE0. All were quenched with the learned potential PET-MAD. The channel's edges are HSE06's, with spin–orbit coupling. The code is our DFT code, but for the channel's lattice and spin–orbit shift and the permittivity, which are VASP's. The interfaces are abrupt, with no interlayer. A stack has a gap if r²SCAN gives it over 0.3 eV at its one k-point. The others are averaged in, and the barriers are unsound if they are the majority. The optical permittivity is from r²SCAN in VASP.", "check_against_measurements": {"summary": "Barriers for holes were compared with 18 photoemission values from three groups, mostly of simple oxides on GaN. A change of insulator within one group's values was 0.63 eV off, against 1.03 eV for predicting no change, but among the metal oxides alone it was hardly better than predicting no change. Barriers for electrons failed the same check (1.6 eV off, no better than no change), and oxynitrides, the interface's own dipole and the other properties are unchecked.", "properties": {"barrier for holes": {"bar": "missed, with an error in a change of 0.63 eV, where 0.5 was allowed and predicting no change gives 1.03", "least_change_taken_as_resolved": "0.65 eV"}}, "failed": {"barrier for electrons": "an error in a change of 1.63 eV, against a bar of 0.50 and 1.60 for predicting no change"}}, "known_limit": "Against 12 measured cases on GaN and SiC, ten of this method's conduction edges were within about 0.8 eV, as often high as low. MgO's was about 3 eV too low, and that of an oxide of Al and Ti 1.5 eV too high. So a change in the barrier for electrons between insulators was no better than predicting none.", "caveats": ["By our own rule, a cell is partly crystallised if its cations' strongest Bragg peak is over half a perfect crystal's. Glassy ones have 0.15 to 0.4 of it, and some lie between.", "The hybrid's gaps of these glasses can miss those of real films by about 2 eV either way. Silica's is 9.9 eV against a measured 8.9 (Afanas'ev and Stesmans, 2000), and MgO's barriers on GaN are 2.3 eV for holes and 0.1 for electrons, against a measured 1.2 and 2.8 (Supardan and colleagues, 2019)."], "against_photoemission": "This very pair wasn't compared. In the check's Ga₂O₃ on GaN, the insulator's conduction edge over the channel's valence edge is 0.38 eV below one group's measured value, and the barrier for holes is within 0.1 eV of one group's measured value. This design may miss by another amount.", "percent_of_stacks_with_a_gap": 100.0, "channel_gap_ev": 3.154, "values": {"electron_barrier_ev": 1.051, "hole_barrier_ev": 1.124, "insulator_gap_ev": 5.329, "density_g_cm3": 6.637, "optical_permittivity": 3.591}, "standard_errors_of_sampling": {"electron_barrier_ev": 0.081, "hole_barrier_ev": 0.095, "insulator_gap_ev": 0.068, "density_g_cm3": 0.146, "optical_permittivity": 0.074}, "partly_crystallised_but_counted_with_the_rest": {"stacks": "0 of 10", "cells_of_the_glass": "0 of 6"}, "definitions": "The barrier for holes is the channel's valence edge less the insulator's, and that for electrons is the insulator's conduction edge less the channel's. By our own rule, the glass's valence edge passes over one filled level for every 20 anions, which in oxides usually puts it 0.2 to 0.7 eV under the highest, and with nitrogen can put it further. Its conduction edge passes over up to as many empty levels that are spread over fewer than ten atoms.", "run_times": ["r²SCAN and HSE06 on the channel's crystal in our DFT code (4 atoms): 11 s on 16 vCPUs (Intel Xeon).", "melt, quench and vibrations of the glass with PET-MAD, 6 runs (108 atoms): 5,828 to 6,264 s each on 4 vCPUs (AMD EPYC).", "r²SCAN relaxation of the glass in our DFT code, 6 runs (108 atoms): 236 to 1,474 s each on 16 vCPUs (AMD EPYC, Intel Xeon).", "levels of the glass in our DFT code, once with HSE06 and twice with dielectric-dependent PBE0, 6 runs (108 atoms): 441 to 980 s each on 16 vCPUs (AMD EPYC, Intel Xeon).", "melt and quench of the insulator on the channel with PET-MAD, 10 runs (293 atoms): 971 to 2,574 s each on 16 vCPUs (AMD EPYC, Intel Xeon).", "r²SCAN relaxation of the stack in our DFT code, 10 runs (383 atoms): 378 to 1,233 s each on 16 vCPUs (AMD EPYC, Intel Xeon)."]}